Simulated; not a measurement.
{"formula": "ZnSO4", "space_group": "Pnma", "property": "shifts of the vibrations at Γ with pressure", "method": {"name": "harmonic modes at Γ, from force constants by perturbation theory in r²SCAN, in cells with 2% less and more volume, with the shape and atoms relaxed", "program": "The DFT code, with our own scripts for the modes and their slopes", "known_error": "In our tests on 14 insulators without moments, half of 62 measured slopes, all under 10 cm⁻¹ per GPa, were met within 0.4, and nine in ten within 1.1."}, "notes": ["A Grüneisen parameter is −d ln ν/d ln V, and a slope is that times the frequency over the bulk modulus, both at zero pressure and 0 K.", "A line whose frequency is imaginary or zero is given no shift.", "In our tests, two codes' Grüneisen parameters differed by up to 0.15 for lines above 170 cm⁻¹, and mostly by up to 0.4 for those from 90 to 150, and none under 90 was compared. For a line near 90 cm⁻¹ that pressure softens fast, they were −5.9 and −4.4.", "Polar modes are taken at their transverse frequencies.", "A negative frequency is an imaginary one.", "The remaining notes are on the crystal's structure and ground state.", "The gap in r²SCAN is typically 20 to 30% too narrow, by our tests."], "caution": "Some of these results are doubtful; see the notes after them.", "values": {"highest_mode_slope_cm-1_per_GPa": null, "highest_mode_gruneisen_parameter": null, "least_gruneisen_parameter_of_modes_from_50_cm-1": null, "modes": [{"frequency_cm-1": -43, "symmetry": "B2u", "allowed_in": "infrared", "gruneisen_parameter": null, "slope_cm-1_per_GPa": null, "kinetic_energy_and_motion": "Zn 91%"}, {"frequency_cm-1": -39, "symmetry": "Au", "allowed_in": "neither Raman nor infrared", "gruneisen_parameter": null, "slope_cm-1_per_GPa": null, "kinetic_energy_and_motion": "Zn 98%"}, {"frequency_cm-1": 68, "symmetry": "B3u", "allowed_in": "infrared", "gruneisen_parameter": null, "slope_cm-1_per_GPa": null, "kinetic_energy_and_motion": "Zn 60%, O 28%"}, {"frequency_cm-1": 97, "symmetry": "B3u", "allowed_in": "infrared", "gruneisen_parameter": null, "slope_cm-1_per_GPa": null, "kinetic_energy_and_motion": "O 49%, Zn 43%"}, {"frequency_cm-1": 98, "symmetry": "Au", "allowed_in": "neither Raman nor infrared", "gruneisen_parameter": null, "slope_cm-1_per_GPa": null, "kinetic_energy_and_motion": "Zn 81%, O 18%"}, {"frequency_cm-1": 108, "symmetry": "B3g", "allowed_in": "Raman", "gruneisen_parameter": null, "slope_cm-1_per_GPa": null, "kinetic_energy_and_motion": "O 68%, S 32%; shifts SO₄ groups"}, {"frequency_cm-1": 122, "symmetry": "B1u", "allowed_in": "infrared", "gruneisen_parameter": null, "slope_cm-1_per_GPa": null, "kinetic_energy_and_motion": "O 75%, Zn 20%; turns SO₄ groups"}, {"frequency_cm-1": 132, "symmetry": "Au", "allowed_in": "neither Raman nor infrared", "gruneisen_parameter": null, "slope_cm-1_per_GPa": null, "kinetic_energy_and_motion": "Zn 64%, O 35%"}, {"frequency_cm-1": 134, "symmetry": "B1u", "allowed_in": "infrared", "gruneisen_parameter": null, "slope_cm-1_per_GPa": null, "kinetic_energy_and_motion": "Zn 81%, O 16%"}, {"frequency_cm-1": 136, "symmetry": "B2u", "allowed_in": "infrared", "gruneisen_parameter": null, "slope_cm-1_per_GPa": null, "kinetic_energy_and_motion": "Zn 55%, O 37%"}, {"frequency_cm-1": 148, "symmetry": "Ag", "allowed_in": "Raman", "gruneisen_parameter": null, "slope_cm-1_per_GPa": null, "kinetic_energy_and_motion": "O 72%, S 28%; shifts SO₄ groups"}, {"frequency_cm-1": 151, "symmetry": "B2u", "allowed_in": "infrared", "gruneisen_parameter": null, "slope_cm-1_per_GPa": null, "kinetic_energy_and_motion": "Zn 70%, O 29%"}, {"frequency_cm-1": 157, "symmetry": "B2g", "allowed_in": "Raman", "gruneisen_parameter": null, "slope_cm-1_per_GPa": null, "kinetic_energy_and_motion": "O 100%; turns SO₄ groups"}, {"frequency_cm-1": 159, "symmetry": "B1g", "allowed_in": "Raman", "gruneisen_parameter": null, "slope_cm-1_per_GPa": null, "kinetic_energy_and_motion": "O 73%, S 27%; shifts SO₄ groups"}, {"frequency_cm-1": 164, "symmetry": "Au", "allowed_in": "neither Raman nor infrared", "gruneisen_parameter": null, "slope_cm-1_per_GPa": null, "kinetic_energy_and_motion": "O 73%, S 27%; shifts SO₄ groups"}, {"frequency_cm-1": 175, "symmetry": "B1u", "allowed_in": "infrared", "gruneisen_parameter": null, "slope_cm-1_per_GPa": null, "kinetic_energy_and_motion": "O 46%, Zn 42%"}, {"frequency_cm-1": 183, "symmetry": "B2g", "allowed_in": "Raman", "gruneisen_parameter": null, "slope_cm-1_per_GPa": null, "kinetic_energy_and_motion": "O 70%, S 30%; shifts SO₄ groups"}, {"frequency_cm-1": 192, "symmetry": "Ag", "allowed_in": "Raman", "gruneisen_parameter": null, "slope_cm-1_per_GPa": null, "kinetic_energy_and_motion": "O 73%, S 27%; shifts SO₄ groups"}, {"frequency_cm-1": 202, "symmetry": "Au", "allowed_in": "neither Raman nor infrared", "gruneisen_parameter": null, "slope_cm-1_per_GPa": null, "kinetic_energy_and_motion": "O 77%, Zn 20%; turns SO₄ groups"}, {"frequency_cm-1": 209, "symmetry": "B3u", "allowed_in": "infrared", "gruneisen_parameter": null, "slope_cm-1_per_GPa": null, "kinetic_energy_and_motion": "Zn 53%, O 44%"}, {"frequency_cm-1": 211, "symmetry": "B1u", "allowed_in": "infrared", "gruneisen_parameter": null, "slope_cm-1_per_GPa": null, "kinetic_energy_and_motion": "Zn 58%, O 34%"}, {"frequency_cm-1": 214, "symmetry": "Ag", "allowed_in": "Raman", "gruneisen_parameter": null, "slope_cm-1_per_GPa": null, "kinetic_energy_and_motion": "O 97%; turns SO₄ groups"}, {"frequency_cm-1": 217, "symmetry": "B2u", "allowed_in": "infrared", "gruneisen_parameter": null, "slope_cm-1_per_GPa": null, "kinetic_energy_and_motion": "O 87%; turns SO₄ groups"}, {"frequency_cm-1": 220, "symmetry": "B1g", "allowed_in": "Raman", "gruneisen_parameter": null, "slope_cm-1_per_GPa": null, "kinetic_energy_and_motion": "O 99%; turns SO₄ groups"}, {"frequency_cm-1": 229, "symmetry": "B3u", "allowed_in": "infrared", "gruneisen_parameter": null, "slope_cm-1_per_GPa": null, "kinetic_energy_and_motion": "Zn 50%, O 47%"}, {"frequency_cm-1": 229, "symmetry": "B3g", "allowed_in": "Raman", "gruneisen_parameter": null, "slope_cm-1_per_GPa": null, "kinetic_energy_and_motion": "O 98%; turns SO₄ groups"}, {"frequency_cm-1": 261, "symmetry": "B2g", "allowed_in": "Raman", "gruneisen_parameter": null, "slope_cm-1_per_GPa": null, "kinetic_energy_and_motion": "O 67%, S 33%; shifts SO₄ groups"}, {"frequency_cm-1": 268, "symmetry": "B3g", "allowed_in": "Raman", "gruneisen_parameter": null, "slope_cm-1_per_GPa": null, "kinetic_energy_and_motion": "O 100%; turns SO₄ groups"}, {"frequency_cm-1": 304, "symmetry": "B3u", "allowed_in": "infrared", "gruneisen_parameter": null, "slope_cm-1_per_GPa": null, "kinetic_energy_and_motion": "Zn 45%, O 44%"}, {"frequency_cm-1": 311, "symmetry": "B1u", "allowed_in": "infrared", "gruneisen_parameter": null, "slope_cm-1_per_GPa": null, "kinetic_energy_and_motion": "Zn 49%, O 39%"}, {"frequency_cm-1": 323, "symmetry": "Au", "allowed_in": "neither Raman nor infrared", "gruneisen_parameter": null, "slope_cm-1_per_GPa": null, "kinetic_energy_and_motion": "O 66%, Zn 33%; stretches Zn–O"}, {"frequency_cm-1": 331, "symmetry": "B1g", "allowed_in": "Raman", "gruneisen_parameter": null, "slope_cm-1_per_GPa": null, "kinetic_energy_and_motion": "O 90%; turns SO₄ groups"}, {"frequency_cm-1": 336, "symmetry": "B2u", "allowed_in": "infrared", "gruneisen_parameter": null, "slope_cm-1_per_GPa": null, "kinetic_energy_and_motion": "O 71%, Zn 28%; turns SO₄ groups"}, {"frequency_cm-1": 433, "symmetry": "Ag", "allowed_in": "Raman", "gruneisen_parameter": null, "slope_cm-1_per_GPa": null, "kinetic_energy_and_motion": "O 99%; bends SO₄ groups"}, {"frequency_cm-1": 457, "symmetry": "B3u", "allowed_in": "infrared", "gruneisen_parameter": null, "slope_cm-1_per_GPa": null, "kinetic_energy_and_motion": "O 91%; bends SO₄ groups"}, {"frequency_cm-1": 460, "symmetry": "B2g", "allowed_in": "Raman", "gruneisen_parameter": null, "slope_cm-1_per_GPa": null, "kinetic_energy_and_motion": "O 99%; bends SO₄ groups"}, {"frequency_cm-1": 466, "symmetry": "B1u", "allowed_in": "infrared", "gruneisen_parameter": null, "slope_cm-1_per_GPa": null, "kinetic_energy_and_motion": "O 91%; bends SO₄ groups"}, {"frequency_cm-1": 480, "symmetry": "B2u", "allowed_in": "infrared", "gruneisen_parameter": null, "slope_cm-1_per_GPa": null, "kinetic_energy_and_motion": "O 99%; bends SO₄ groups"}, {"frequency_cm-1": 481, "symmetry": "B1g", "allowed_in": "Raman", "gruneisen_parameter": null, "slope_cm-1_per_GPa": null, "kinetic_energy_and_motion": "O 99%; bends SO₄ groups"}, {"frequency_cm-1": 482, "symmetry": "Au", "allowed_in": "neither Raman nor infrared", "gruneisen_parameter": null, "slope_cm-1_per_GPa": null, "kinetic_energy_and_motion": "O 96%; bends SO₄ groups"}, {"frequency_cm-1": 492, "symmetry": "B3g", "allowed_in": "Raman", "gruneisen_parameter": null, "slope_cm-1_per_GPa": null, "kinetic_energy_and_motion": "O 100%; bends SO₄ groups"}, {"frequency_cm-1": 581, "symmetry": "B2g", "allowed_in": "Raman", "gruneisen_parameter": null, "slope_cm-1_per_GPa": null, "kinetic_energy_and_motion": "O 79%, S 21%; bends SO₄ groups"}, {"frequency_cm-1": 584, "symmetry": "Ag", "allowed_in": "Raman", "gruneisen_parameter": null, "slope_cm-1_per_GPa": null, "kinetic_energy_and_motion": "O 75%, S 25%; bends SO₄ groups"}, {"frequency_cm-1": 584, "symmetry": "B1u", "allowed_in": "infrared", "gruneisen_parameter": null, "slope_cm-1_per_GPa": null, "kinetic_energy_and_motion": "O 75%, S 25%; bends SO₄ groups"}, {"frequency_cm-1": 586, "symmetry": "B3u", "allowed_in": "infrared", "gruneisen_parameter": null, "slope_cm-1_per_GPa": null, "kinetic_energy_and_motion": "O 76%, S 23%; bends SO₄ groups"}, {"frequency_cm-1": 590, "symmetry": "Ag", "allowed_in": "Raman", "gruneisen_parameter": null, "slope_cm-1_per_GPa": null, "kinetic_energy_and_motion": "O 73%, S 27%; bends SO₄ groups"}, {"frequency_cm-1": 592, "symmetry": "B3u", "allowed_in": "infrared", "gruneisen_parameter": null, "slope_cm-1_per_GPa": null, "kinetic_energy_and_motion": "O 70%, S 29%; bends SO₄ groups"}, {"frequency_cm-1": 599, "symmetry": "B1u", "allowed_in": "infrared", "gruneisen_parameter": null, "slope_cm-1_per_GPa": null, "kinetic_energy_and_motion": "O 73%, S 26%; bends SO₄ groups"}, {"frequency_cm-1": 601, "symmetry": "B2g", "allowed_in": "Raman", "gruneisen_parameter": null, "slope_cm-1_per_GPa": null, "kinetic_energy_and_motion": "O 75%, S 25%; bends SO₄ groups"}, {"frequency_cm-1": 668, "symmetry": "B3g", "allowed_in": "Raman", "gruneisen_parameter": null, "slope_cm-1_per_GPa": null, "kinetic_energy_and_motion": "O 75%, S 25%; bends SO₄ groups"}, {"frequency_cm-1": 673, "symmetry": "B2u", "allowed_in": "infrared", "gruneisen_parameter": null, "slope_cm-1_per_GPa": null, "kinetic_energy_and_motion": "O 71%, S 27%; bends SO₄ groups"}, {"frequency_cm-1": 678, "symmetry": "B1g", "allowed_in": "Raman", "gruneisen_parameter": null, "slope_cm-1_per_GPa": null, "kinetic_energy_and_motion": "O 82%, S 18%; bends SO₄ groups"}, {"frequency_cm-1": 687, "symmetry": "Au", "allowed_in": "neither Raman nor infrared", "gruneisen_parameter": null, "slope_cm-1_per_GPa": null, "kinetic_energy_and_motion": "O 77%, S 21%; bends SO₄ groups"}, {"frequency_cm-1": 975, "symmetry": "Ag", "allowed_in": "Raman", "gruneisen_parameter": null, "slope_cm-1_per_GPa": null, "kinetic_energy_and_motion": "O 68%, S 32%; stretches S–O antisymmetrically"}, {"frequency_cm-1": 980, "symmetry": "B1u", "allowed_in": "infrared", "gruneisen_parameter": null, "slope_cm-1_per_GPa": null, "kinetic_energy_and_motion": "O 86%; stretches S–O"}, {"frequency_cm-1": 981, "symmetry": "B3u", "allowed_in": "infrared", "gruneisen_parameter": null, "slope_cm-1_per_GPa": null, "kinetic_energy_and_motion": "O 80%, S 19%; stretches S–O"}, {"frequency_cm-1": 985, "symmetry": "B2g", "allowed_in": "Raman", "gruneisen_parameter": null, "slope_cm-1_per_GPa": null, "kinetic_energy_and_motion": "O 94%; stretches S–O"}, {"frequency_cm-1": 1024, "symmetry": "Ag", "allowed_in": "Raman", "gruneisen_parameter": null, "slope_cm-1_per_GPa": null, "kinetic_energy_and_motion": "O 78%, S 22%; stretches S–O"}, {"frequency_cm-1": 1038, "symmetry": "B3u", "allowed_in": "infrared", "gruneisen_parameter": null, "slope_cm-1_per_GPa": null, "kinetic_energy_and_motion": "O 68%, S 32%; stretches S–O antisymmetrically"}, {"frequency_cm-1": 1064, "symmetry": "B1u", "allowed_in": "infrared", "gruneisen_parameter": null, "slope_cm-1_per_GPa": null, "kinetic_energy_and_motion": "O 63%, S 37%; stretches S–O antisymmetrically"}, {"frequency_cm-1": 1087, "symmetry": "Ag", "allowed_in": "Raman", "gruneisen_parameter": null, "slope_cm-1_per_GPa": null, "kinetic_energy_and_motion": "O 65%, S 35%; stretches S–O antisymmetrically"}, {"frequency_cm-1": 1089, "symmetry": "B2g", "allowed_in": "Raman", "gruneisen_parameter": null, "slope_cm-1_per_GPa": null, "kinetic_energy_and_motion": "O 57%, S 43%; stretches S–O antisymmetrically"}, {"frequency_cm-1": 1108, "symmetry": "B1u", "allowed_in": "infrared", "gruneisen_parameter": null, "slope_cm-1_per_GPa": null, "kinetic_energy_and_motion": "O 64%, S 36%; stretches S–O antisymmetrically"}, {"frequency_cm-1": 1131, "symmetry": "B3u", "allowed_in": "infrared", "gruneisen_parameter": null, "slope_cm-1_per_GPa": null, "kinetic_energy_and_motion": "O 62%, S 38%; stretches S–O antisymmetrically"}, {"frequency_cm-1": 1157, "symmetry": "B2u", "allowed_in": "infrared", "gruneisen_parameter": null, "slope_cm-1_per_GPa": null, "kinetic_energy_and_motion": "O 61%, S 39%; stretches S–O antisymmetrically"}, {"frequency_cm-1": 1181, "symmetry": "Au", "allowed_in": "neither Raman nor infrared", "gruneisen_parameter": null, "slope_cm-1_per_GPa": null, "kinetic_energy_and_motion": "O 58%, S 42%; stretches S–O antisymmetrically"}, {"frequency_cm-1": 1183, "symmetry": "B3g", "allowed_in": "Raman", "gruneisen_parameter": null, "slope_cm-1_per_GPa": null, "kinetic_energy_and_motion": "O 59%, S 41%; stretches S–O antisymmetrically"}, {"frequency_cm-1": 1186, "symmetry": "B2g", "allowed_in": "Raman", "gruneisen_parameter": null, "slope_cm-1_per_GPa": null, "kinetic_energy_and_motion": "O 60%, S 40%; stretches S–O antisymmetrically"}, {"frequency_cm-1": 1213, "symmetry": "B1g", "allowed_in": "Raman", "gruneisen_parameter": null, "slope_cm-1_per_GPa": null, "kinetic_energy_and_motion": "O 57%, S 43%; stretches S–O antisymmetrically"}], "bulk_modulus_GPa": 77, "percent_change_of_axes_for_1_percent_of_volume": {"a": 0.13, "b": 0.49, "c": 0.38}}, "structure": {"cell": {"a": 8.615, "b": 6.678, "c": 4.763}, "sites": [["Zn", "4a", 0, 0, 0], ["S", "4c", 0.1785, 0.25, 0.4709], ["O", "4c", 0.1261, 0.25, 0.7676], ["O", "4c", 0.353, 0.25, 0.453], ["O", "8d", 0.125, 0.0663, 0.3331]], "relaxed_in": "r²SCAN", "starting_structure": "a measured one from the Crystallography Open Database"}, "ground_state": {"method": "r²SCAN", "program": "dft", "energy_above_hull_meV_per_atom": 0, "magnetic_order": "none"}, "notes_on_the_results": {"notes": ["An imaginary frequency means that in r²SCAN the crystal would distort along that vibration. Moving the atoms along the vibration at 39i cm⁻¹ would lower the space group to P2_12_12_1.", "No shift counts as a value, since the structure is unstable as calculated.", "Its harmonic spectrum, by frozen waves, has a mode of 43i cm⁻¹ at Γ, so the crystal may distort at 0 K, and all of this is for the undistorted structure."]}, "run_times": {"this_property": ["r²SCAN relaxation in a fixed cell, 6 runs (24 atoms, 144 k-points): from 9 s (2 steps) to 23 s (6 steps) on 16 vCPUs (AMD EPYC), summing to 92 s.", "r²SCAN DFPT Γ-point phonons with their ground state, 3 runs (24 atoms, 36 k-points): 35 to 38 s each on 16 vCPUs (AMD EPYC), summing to 1.9 min.", "Together these used 54 vCPU-minutes."]}}